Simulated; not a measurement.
{"formula": "Sc2CoNi3Si4", "space_group": "P-4m2", "property": "plasma frequency and Fermi velocity", "method": {"name": "r²SCAN", "program": "The DFT code and BoltzTraP2 26.3.1", "known_error": "In our tests on 28 metals, its plasma frequencies missed the measured ones by 13% in the median and were mostly too high, most of all in the magnets Fe and FeSn, at 1.7 and 2.6 times the measured."}, "notes": ["BoltzTraP2 interpolated the bands from 3411 irreducible k-points. The sums over the Fermi surface are at 300 K, without spin–orbit coupling. The plasma frequency is Drude's, unscreened. All electrons are taken to have one mean free path λ, which isn't calculated. Correlations that make electrons heavier are left out.", "These are the figures of the magnetic order that is given, and can change much with that order.", "The remaining notes are on the crystal's structure and ground state.", "r²SCAN puts the magnetic metals Cr, Fe and Co too low in energy beside many of their compounds, so one that has been made can seem unstable, most of all where that element is among its competing phases.", "r²SCAN can give a metal moments that are too large, or that the real one lacks, and can choose the wrong order."], "structure": {"cell": {"a": 3.781, "c": 9.487}, "sites": [["Sc", "2g", 0, 0.5, 0.2493], ["Co", "1a", 0, 0, 0], ["Ni", "1b", 0.5, 0.5, 0], ["Ni", "2g", 0, 0.5, 0.6322], ["Si", "1c", 0.5, 0.5, 0.5], ["Si", "1d", 0, 0, 0.5], ["Si", "2g", 0, 0.5, 0.8674]], "relaxed_in": "r²SCAN", "starting_structure": "a calculated one from the Alexandria database"}, "values": {"plasma_frequency_eV": 3.49, "rms_fermi_velocity_1e5_m_per_s": 3.86, "resistivity_times_mean_free_path_1e-16_ohm_m2": 16.6, "lowest_plasma_frequency_eV": 3.24, "highest_plasma_frequency_eV": 3.61, "resistivity_times_mean_free_path_along_best_axis_1e-16_ohm_m2": 15.5, "resistivity_times_mean_free_path_along_worst_axis_1e-16_ohm_m2": 19.4}, "ground_state": {"method": "r²SCAN", "program": "dft", "energy_above_hull_meV_per_atom": 4, "magnetic_order": "antiferromagnetic"}, "notes_on_the_results": {"notes": ["The plasma frequency is 3.61 eV in the ab plane and 3.24 along c, with a root mean square of 3.49. On their own k-mesh, these sums have 0.42 states per eV and atom at the Fermi level.", "The resistivity times λ is 15.5 × 10⁻¹⁶ Ω m² in the ab plane and 19.4 along c, with a harmonic mean of 16.6."]}, "run_times": {"this_property": ["r²SCAN single point with band energies, 23 runs (20 atoms, 384 k-points, spin-polarised): from 48 s (bands at 40 k-points) to 3.2 min (bands at 320 k-points) on 16 vCPUs (AMD EPYC), summing to 54 min.", "BoltzTraP2, band interpolation and Boltzmann transport, 5 runs (20 atoms): from 4 s (18 bands, 40 irreducible k-points) to 18 s (20 bands, 1,274 irreducible k-points) on 4 vCPUs (AMD EPYC), summing to 41 s.", "BoltzTraP2, band interpolation and Boltzmann transport (20 atoms, 20 bands, 3,411 irreducible k-points): 87 s on 32 vCPUs (AMD EPYC).", "Together these used 15 vCPU-hours."]}}